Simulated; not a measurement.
{"title": "A matched pair for the selective deposition of Mo: MoCl₅, with CF₃COOH as the inhibitor, on TiN(100) and on Al₂O₃", "precursor": "MoCl₅ [molybdenum pentachloride]", "inhibitor": "CF₃COOH [trifluoroacetic acid]", "co-reactant": "H₂ [hydrogen]", "series": ["Selective deposition: MoCl₅ [molybdenum pentachloride], after each inhibitor, on two surfaces. The first is bare TiN(100), and the second is amorphous Al₂O₃ with 7.2 OH per nm²"], "method": "Plane-wave PAW DFT, on periodic slabs. Learned potentials quenched any glass and proposed the poses and paths, and r²SCAN+rVV10 refined the lowest, so it gives the structures, bond lengths and charges. The other functionals' energies are single points on those structures, with hybrids only where the slab has a gap. A lower pose or path may exist, and only a few sorts of first reaction were searched. On a layer those were up to three sorts at what is left of the surface, and one attack on the inhibitor.", "known_errors": "Such calculations failed our test of whether they predict a measured selectivity. A kinetic rule, which we fixed beforehand, turned their energies into a call of growth on one surface, on the other, or with no selectivity. It was right for 22 of 50 published cases (44%), where always saying “no selectivity” is right for 25. Of the 25 selective cases it got 6 and had 3 backwards, and it called 9 of the other 25 selective. Where all the functionals agreed it was right for 19 of 38. On 24 further cases it got 11, as does that same guess. This tests the slabs, the energies and that rule together, and says nothing of any one energy's accuracy. The simpler comparisons of rates that are given here weren't tested themselves, and neither they nor the methods' agreement should be read as a forecast of whether or where a film grows. Each surface is one small, ideal patch, which is taken to stay as it is. A rate is that of the most reactive site that was found, however scarce, so a face with few such sites can seem as reactive as one with many. Steps, grain boundaries, dirt, later reactions, the precursor's decomposition in the gas and the growth of nuclei are left out, so a ratio of first steps' rates isn't a film's selectivity. This method's transition states missed our check against measurements: r²SCAN+rVV10 put 18 of 19, mostly of small molecules on silicon and metals, lower against the gas than experiments do, and was off by 0.38 eV on average (76% of their mean size, or 3.7 decades in a rate at 250 °C), and rev-vdW-DF2 by 0.30 eV (59%). A second check judged r²SCAN+rVV10's mean errors by pass marks that we fixed beforehand. Its measurements are mostly of small molecules, and its desorptions mostly of weakly bound ones, near 200 K. The 55 free-energy barriers to desorption from metals were 22% off, mostly too high, which passes, but is no better than guessing one value for all (rev-vdW-DF2 was 30% off, mostly too low, and misses). Without Au and Ag r²SCAN+rVV10's error is 32%, which would miss. The 31 on bare oxides and graphite were 18% off, which passes (rev-vdW-DF2 was 29% off, and misses). The 20 prefactors of desorption were 1.5 decades off, mostly too high, which only just passes, but is no better than guessing one value for all. The 16 free-energy barriers to a first reaction on metals were 26% off, mostly too low, which misses (rev-vdW-DF2 was 26% off, mostly too low, and misses). The 14 free-energy barriers to a layer's decomposition on metals were 51% off, mostly too high, which misses, and is no better than guessing one value for all (rev-vdW-DF2 was 50% off, and misses). The worst was four times too high, in a perfect layer that left its fragments no free site, and 3 more layers gave no value. The 10 chances that a precursor reacts at a collision were 4.2 decades off, too high in 8, which misses, and is no better than guessing one value for all (rev-vdW-DF2 was 4.0 decades off, too high in 8, and misses). About half of those references are our estimates from the dose that saturates a face, whereas the calculation is for its best site. The 12 chances that H₂ or CH₄ reacts at a collision with a metal were 1.6 decades off, too high in 12, which passes (rev-vdW-DF2 was 1.0 decades off, too high in 10, and passes). The 43 full layers' densities were 27% off, which misses. On metals the outcome was right for 42 of 43 molecules that react on heating, and 18 of 27 that leave whole, which misses. Another 5 of its slowest cases hadn't ended. No rate was checked for a precursor of Mo, Ru or Hf, on a native oxide, or for any precursor on a layer. The Al₂O₃ slab isn't in its lowest form. The values here count from the slab as it was prepared, unless they say otherwise.", "definitions": "Energies are electronic ones, in eV, with no zero-point term. A binding energy, a top and a reaction energy count from the surface and the molecule apart, and are negative where they lie lower. A reaction's top is its highest saddle, or what stands in for one, and its products may lie higher still. Its barrier is that top above the whole molecule's bound state, as it's given. No barrier was searched between that state and the gas or a path's start, so the desorption barrier is taken as the binding's size. A reaction's values are those of the site where its path was followed, and its product may lie lower at another. A table of the fastest reaction's rates takes each method's own fastest at each temperature. But on a layer each reaction's way in from the gas was followed too, and gives the top where it's the harder step. A layer's loss counts from the intact layer, with any co-reactant apart. It's that of one of the better-held molecules, so a weaker one may go sooner, and the last ones later. A method that has no value for it is given r²SCAN+rVV10's in the fates. Those and the uptakes are a freshly dosed layer's, before any co-reactant. A star marks what is bound to the surface, and ·H a molecule or ligand that has taken up a hydrogen.", "rates": {"about": "Rates are by transition-state theory, from each named method's energies on r²SCAN+rVV10's structures, with a value for each temperature. The spread is the range of the methods' logarithms. rev-vdW-DF2 and optB88-vdW are close kin, so their agreement shows little. Gases are ideal, with their translation, rigid rotation, symmetry number and spin. Calculated vibrations are r²SCAN+rVV10's harmonic ones, of the whole molecule and of the surface's light atoms that it engages. A small imaginary one counts as real, and any under 50 cm⁻¹ is raised to that. Vibrations from the clean face are r²SCAN+rVV10's harmonic ones for the same sort of state without the inhibitor, so they leave out any entropy that crowding takes. Estimated vibrations come from a rule of ours, which turns a gas's rigid motions into soft vibrations and is fitted to calculated ones, so their prefactors are only typical ones. On 919 calculated states, most of them outside that fit, it misses the free energy's thermal part by 12% on average (about 13-fold in a rate at 280 °C), and by far more with bulky ligands, so it's shifted to match a like calculated state where there is one. Every site is taken to cover 0.2 nm², to match the calculated one, to ignore its neighbours and to trap each molecule that strikes it while it's empty. Desorption follows from that by detailed balance. “At once” marks a constant over kT/h, about 10¹³ s⁻¹, where this theory fails and no spread is given. A reaction's rate is how fast an unreacted site is converted for good, if that were its only reaction. A product can fall back until its by-product leaves, or until a further step uses it up, which is assumed to take a second. Only the time that a site spends unreacted is counted, so a rate can exceed that step's. A reaction with no barrier, whose product lies below the bound molecule, is taken straight from the gas, with no wait as that molecule, so its rate is an upper limit. A layer's group that leaves as a molecule counts as lost only once it's in the gas. An H atom that splits off an arriving molecule on a metal is assumed not to return. The rate includes the wait for a molecule, so it can't exceed the collisions, and methods that all reach that limit may still differ on the barrier. Tunnelling, other conformers and a weakly bound molecule's free gliding are left out, so the spread isn't the whole error. These are single steps on an ideal face, and not rates of growth.", "celsius": [250, 400, 550], "pressures_Pa": {"precursor": 10, "inhibitor": 100, "co-reactant": 100}}, "surfaces": {"TiN(100)": {"is": "bare TiN(100)", "work_function_eV": {"r²SCAN+rVV10": 2.79}}, "Al₂O₃": {"is": "amorphous Al₂O₃ with 7.2 OH per nm²", "note": "This is one patch of 1.1 nm² of one glass, whose sites differ from each other and from other patches'.", "its_form_here": "These are the values of another form of the surface, 0.15 eV below the prepared one in r²SCAN+rVV10, to which it relaxed once a molecule was taken off.", "slab's_band_edges_from_the_vacuum_eV": {"r²SCAN+rVV10": {"highest_filled": -6.02, "lowest_empty": -1.62}, "HSE06-D3(BJ)": {"highest_filled": -6.81, "lowest_empty": -1.44}}}}, "precursor_on_the_clean_surfaces": {"TiN(100)": {"cell": "1.16 nm², 104 atoms before the gas, 3×3 k-points and 510 eV", "whole_molecule": {"held_by": "4 bonds between its Cl and the face's Ti and 1 bond between its Mo and the face's N", "shortest_distances_Å": {"its Cl to the face's Ti": 2.42, "its Mo to the face's N": 2.23}, "its_most_stretched_bond": "Mo–Cl, by 10%", "bader_charge_of_the_bound_molecule_e": -1.43, "binding_energy_eV": {"r²SCAN+rVV10": -6.57, "rev-vdW-DF2": -5.69, "optB88-vdW": -5.89, "spread": "0.88 eV (13%)"}, "vibrations": "calculated", "desorption": {"log10_prefactor_per_second_at_400_C": 18.9, "log10_rate_constant_per_second": {"r²SCAN+rVV10": [-43.1, -29.3, -20.5], "rev-vdW-DF2": [-34.6, -22.7, -15.1], "optB88-vdW": [-36.6, -24.2, -16.4], "spread": [8.5, 6.6, 5.4]}}}, "fastest_reaction_by_r²SCAN+rVV10_at_400_C": {"equation": "MoCl₅ → MoCl₄* + Cl*", "doubts": ["Some of these results are doubtful; see the notes after them."], "sort": "scission of its Mo–Cl bond", "lengths_at_its_top_Å": {"Mo–Cl, parting": 3.46}, "bader_charge_of_the_gas's_atoms_at_its_end_e": -1.78, "reaction_energy_eV": {"r²SCAN+rVV10": -6.79, "rev-vdW-DF2": -5.97, "optB88-vdW": -6.19, "spread": "0.82 eV (12%)"}, "vibrations": "calculated", "log10_prefactor_per_second_at_400_C": 12.8, "notes_on_the_results": {"doubts": ["By r²SCAN+rVV10 at 400 °C its product mostly falls back, so its rate rests on the assumed further step, and would be higher if that is quicker."]}}}}, "inhibitor_on_the_clean_surfaces": {"TiN(100)": {"cell": "1.16 nm², 104 atoms before the gas, 3×3 k-points and 570 eV", "whole_molecule": {"held_by": "1 bond between its O and the face's Ti and 1 bond between its C and the face's Ti", "shortest_distances_Å": {"its O to the face's Ti": 1.88, "its C to the face's Ti": 2.25}, "its_most_stretched_bond": "C–O, by 18%", "bader_charge_of_the_bound_molecule_e": -1.21, "binding_energy_eV": {"r²SCAN+rVV10": -1.7, "rev-vdW-DF2": -1.25, "optB88-vdW": -1.49, "spread": "0.45 eV (26%)"}, "vibrations": "calculated", "desorption": {"log10_prefactor_per_second_at_400_C": 18.0, "log10_rate_constant_per_second": {"r²SCAN+rVV10": [2.4, 5.9, 8.1], "rev-vdW-DF2": [6.6, 9.2, 10.8], "optB88-vdW": [4.3, 7.4, 9.3], "spread": [4.2, 3.3, 2.7]}}}, "fastest_reaction_by_r²SCAN+rVV10_at_400_C": {"equation": "CF₃COOH → O₂CCF₃* + H*, with the H going to the face's N", "doubts": ["Some of these results are doubtful; see the notes after them."], "sort": "scission of its O–H bond at the face's N", "bader_charge_of_the_gas's_atoms_at_its_end_e": -0.46, "reaction_energy_eV": {"r²SCAN+rVV10": -2.09, "rev-vdW-DF2": -1.78, "optB88-vdW": -1.92, "spread": "0.31 eV (15%)"}, "vibrations": "calculated", "notes_on_the_results": {"doubts": ["No barrier was found on the path to its product. By r²SCAN+rVV10 at 400 °C its H could return within a second, so its rate holds only if that H is carried off."]}}}, "Al₂O₃": {"cell": "1.11 nm², 111 atoms before the gas, 1×1 k-points and 570 eV", "whole_molecule": {"held_by": "1 hydrogen bond between its H and the face's O and 1 hydrogen bond between its O and the face's H", "shortest_distances_Å": {"its H to the face's O": 1.3, "its O to the face's H": 1.7}, "its_most_stretched_bond": "O–H, by 16%", "bader_charge_of_the_bound_molecule_e": -0.1, "binding_energy_eV": {"r²SCAN+rVV10": -1.4, "rev-vdW-DF2": -1.24, "optB88-vdW": -1.39, "HSE06-D3(BJ)": -1.27, "ωB97M-V": -1.28, "spread": "0.16 eV (11%)"}, "vibrations": "calculated", "desorption": {"log10_prefactor_per_second_at_400_C": 18.1, "log10_rate_constant_per_second": {"r²SCAN+rVV10": [5.0, 7.9, 9.8], "rev-vdW-DF2": [6.6, 9.2, 10.8], "optB88-vdW": [5.2, 8.1, 9.9], "HSE06-D3(BJ)": [6.3, 9.0, 10.6], "ωB97M-V": [6.2, 8.9, 10.5], "spread": [1.6, 1.3, 1.0]}}}, "fastest_reaction_by_r²SCAN+rVV10_at_400_C": {"equation": "OH* + CF₃COOH → O₂CCF₃* + H₂O (one of its paths)", "doubts": ["Some of these results are doubtful; see the notes after them."], "sort": "condensation of its O–H with the face's O–H group", "lengths_at_its_top_Å": {"O–H, parting": 1.94, "H–O, forming": 0.97, "Al–O, forming": 2.41}, "reaction_energy_with_the_by_product_in_the_gas_eV": {"r²SCAN+rVV10": -0.27, "rev-vdW-DF2": -0.12, "optB88-vdW": -0.19, "HSE06-D3(BJ)": -0.24, "ωB97M-V": -0.28, "spread": "0.16 eV (59%)"}, "the_same_with_the_product_settled_to_a_lower_form_which_the_rates_do_not_use_eV": {"r²SCAN+rVV10": -1.02, "rev-vdW-DF2": -0.83, "optB88-vdW": -0.95, "HSE06-D3(BJ)": -0.95, "ωB97M-V": -1.08, "spread": "0.25 eV (25%)"}, "desorption_barrier_of_the_by_product_eV": {"r²SCAN+rVV10": 1.15, "rev-vdW-DF2": 1.04, "optB88-vdW": 1.09, "HSE06-D3(BJ)": 1.03, "ωB97M-V": 1.12, "spread": "0.12 eV (10%)"}, "vibrations": "calculated", "log10_prefactor_per_second_at_400_C": 12.2, "notes_on_the_results": {"doubts": ["One of its bonds parts where no saddle was located, so its saddle is that of another stage."]}}, "other_reactions": [{"equation": "CF₃COOH → C₂O₂F₃* + H*", "doubts": ["Some of these results are doubtful; see the notes after them."], "r²SCAN+rVV10": {"reaction_energy_eV": -1.81}, "notes_on_the_results": {"doubts": ["No barrier was found.", "At 400 °C its product mostly falls back.", "Its reaction energy is that of a lower form of the product, to which no way was calculated."]}}, {"equation": "CF₃COOH → O₂CCF₃* + H*", "doubts": ["Some of these results are doubtful; see the notes after them."], "r²SCAN+rVV10": {"reaction_energy_eV": -1.34}, "notes_on_the_results": {"doubts": ["At 400 °C its product mostly falls back.", "Its product is only a shoulder just past the saddle, and no settled form of it was found."]}}, {"equation": "OH* + CF₃COOH → O₂CCF₃* + H₂O (one of its paths)", "r²SCAN+rVV10": {"reaction_energy_with_the_by_product_in_the_gas_eV": 0.01}, "notes_on_the_results": {"doubts": ["No barrier was found."]}}]}}, "inhibitor_layers": {"TiN(100)": {"form": "a layer of C₂O₂F₃ from CF₃COOH, held by O–Ti bonds (CF₃COOH → C₂O₂F₃* + ½ H₂)", "molecules_in_the_cell": 10, "molecules_per_nm2": 5.6, "bonds_to_the_face": {"O–Ti": {"for_each_molecule": 2.0, "mean_Å": 2.05}}, "share_of_the_face_hidden_from_above": 0.94, "widest_opening_from_above_Å": 0.9, "widest_opening_with_one_missing_Å": 3.1, "energy_of_adding_the_first_eV": {"r²SCAN+rVV10": -2.78, "rev-vdW-DF2": -2.46, "optB88-vdW": -2.65, "spread": "0.32 eV (12%)"}, "loss_by_heat": {"equation": "C₂F₃O₂* → C₂F₃O* + O*", "doubts": ["An acid's layer on a metal may also decompose by C–F scission, which wasn't searched, and so may go far sooner than this.", "Some of these results are doubtful; see the notes after them."], "reaction_energy_eV": {"r²SCAN+rVV10": 2.43, "rev-vdW-DF2": 2.5, "optB88-vdW": 2.34, "spread": "0.16 eV (7%)"}, "vibrations": "calculated and estimated", "log10_rate_of_crossing_its_top_per_molecule_per_second": {"r²SCAN+rVV10": [-11.7, -6.2, -2.6], "rev-vdW-DF2": [-12.3, -6.6, -3.0], "optB88-vdW": [-11.0, -5.6, -2.1], "spread": [1.3, 1.0, 0.9]}, "notes_on_the_results": {"doubts": ["By r²SCAN+rVV10 at 400 °C its product mostly falls back, so its rate of crossing is an upper limit on its decomposing by this path.", "In C₂F₃O₂* → C₂F₃O* + O* nothing was followed to the gas. Its products lie where the path ended, which may be far above their lowest places. So the molecule may decompose nearly as fast as it crosses that top.", "The layer is crowded, in that its weakest molecule gains 0.4 eV less than a lone one in r²SCAN+rVV10. Any one molecule's loss can relieve that, so a fast loss may only thin the layer."]}}, "loss_by_H₂": {"equation": "C₂F₃O₂* + H₂ → CF₃COOH + H*", "doubts": ["Some of these results are doubtful; see the notes after them."], "note": "In r²SCAN+rVV10 its top is crossed far faster than this, and the rate is set by the escape of what leaves.", "reaction_energy_with_the_by_product_adsorbed_eV": {"r²SCAN+rVV10": 1.51, "rev-vdW-DF2": 1.58, "optB88-vdW": 1.58, "spread": "0.07 eV (5%)"}, "reaction_energy_with_the_by_product_in_the_gas_eV": {"r²SCAN+rVV10": 3.02, "rev-vdW-DF2": 2.64, "optB88-vdW": 2.93, "spread": "0.38 eV (13%)"}, "vibrations": "calculated", "log10_rate_per_molecule_per_second": {"r²SCAN+rVV10": [-19.6, -13.1, -9.0], "rev-vdW-DF2": [-15.9, -10.3, -7.0], "optB88-vdW": [-18.7, -12.4, -8.5], "spread": [3.7, 2.8, 2.0]}, "notes_on_the_results": {"doubts": ["A stretch of its way has no located saddle, and a higher one may lie there.", "The layer is crowded, in that its weakest molecule gains 0.4 eV less than a lone one in r²SCAN+rVV10. Any one molecule's loss can relieve that, so a fast loss may only thin the layer."]}}}, "Al₂O₃": {"form": "a layer of C₂O₂F₃ from CF₃COOH, held by O–Al bonds, in place of some of the face's OH (CF₃COOH + OH* → C₂O₂F₃* + H₂O)", "molecules_in_the_cell": 4, "molecules_per_nm2": 3.6, "height_Å": 2.9, "bonds_to_the_face": {"O–Al": {"for_each_molecule": 1.5, "mean_Å": 1.9}}, "hydrogen_bonds": {"the face's O–H to its O": {"for_each_molecule": 0.8, "mean_Å": 1.87}}, "share_of_the_face_hidden_from_above": 0.73, "widest_opening_from_above_Å": 2.9, "widest_opening_with_one_missing_Å": 5.3, "face's_protons_left_in_the_cell": {"O–H": 4}, "energy_of_adding_the_first_eV": {"r²SCAN+rVV10": -1.01, "rev-vdW-DF2": -0.84, "optB88-vdW": -0.95, "HSE06-D3(BJ)": -0.95, "ωB97M-V": -1.08, "spread": "0.24 eV (24%)"}, "loss_by_heat": {"equation": "C₂F₃O₂* + H* → CF₃COOH", "doubts": ["Some of these results are doubtful; see the notes after them."], "reaction_energy_with_the_by_product_in_the_gas_eV": {"rev-vdW-DF2": 1.46, "optB88-vdW": 1.61, "HSE06-D3(BJ)": 1.6, "ωB97M-V": 1.65}, "vibrations": "calculated", "log10_rate_per_molecule_per_second": {"rev-vdW-DF2": [4.9, 7.6, 8.8], "optB88-vdW": [3.5, 6.7, 8.6], "HSE06-D3(BJ)": [3.6, 6.6, 8.1], "ωB97M-V": [3.1, 6.4]}, "notes_on_the_results": {"doubts": ["The layer is crowded, in that its weakest molecule gains 0.7 eV less than a lone one in r²SCAN+rVV10. Any one molecule's loss can relieve that, so a fast loss may only thin the layer."]}}, "loss_by_H₂": {"equation": "C₂F₃O₂* + H₂ → CF₃COOH + H*", "doubts": ["Some of these results are doubtful; see the notes after them."], "reaction_energy_with_the_by_product_in_the_gas_eV": {"rev-vdW-DF2": 1.99, "optB88-vdW": 2.18, "HSE06-D3(BJ)": 1.92, "ωB97M-V": 2.05}, "vibrations": "calculated", "log10_rate_per_molecule_per_second": {"rev-vdW-DF2": [-14.7, -10.6, -8.0], "optB88-vdW": [-14.7, -10.6, -8.0], "HSE06-D3(BJ)": [-14.6, -10.5, -7.9], "ωB97M-V": [-15.0, -10.9, -8.2]}, "notes_on_the_results": {"doubts": ["The layer is crowded, in that its weakest molecule gains 0.7 eV less than a lone one in r²SCAN+rVV10. Any one molecule's loss can relieve that, so a fast loss may only thin the layer."]}}}}, "precursor_on_a_full_layer": {"TiN(100)": {"cell": "1.78 nm², with 230 atoms in the slab and its layer, 2×2 k-points and a cutoff of 570 eV", "whole_molecule": {"held_by": "no bond or hydrogen bond, going by distances", "shortest_distances_Å": {"its Cl to an inhibitor's F": 3.13}, "height_of_its_Mo_above_the_undisturbed_layer's_highest_heavy_atom_Å": 3.4, "bader_charge_of_the_bound_molecule_e": -0.07, "binding_energy_eV": {"r²SCAN+rVV10": -0.37, "rev-vdW-DF2": -0.29, "optB88-vdW": -0.47, "spread": "0.18 eV (49%)"}, "vibrations": "estimated", "desorption": {"log10_rate_constant_per_second": {"r²SCAN+rVV10": ["at once", "at once", "at once"], "rev-vdW-DF2": ["at once", "at once", "at once"], "optB88-vdW": ["at once", "at once", "at once"]}}}}, "Al₂O₃": {"note": "These take the layer as given, though r²SCAN+rVV10 doesn't show it to stay at 250 or 400 or 550 °C.", "cell": "1.11 nm², with 131 atoms in the slab and its layer, 1×1 k-points and a cutoff of 570 eV", "doubts": ["Some of these results are doubtful; see the notes after them."], "not_searched": ["The products of scission of its Mo–Cl bond didn't keep their bonds as DFT relaxed them.", "The products of an attack at the O that anchors the inhibitor, with a ligand going to the face's Al were only the bound precursor, with a bridging ligand."], "whole_molecule": {"held_by": "bonding of its Cl to the face's Al and bonding of its Mo to an inhibitor's O", "shortest_distances_Å": {"its Mo to an inhibitor's O": 2.11, "its Cl to the face's Al": 2.34}, "height_of_its_Mo_above_the_undisturbed_layer's_highest_heavy_atom_Å": -0.6, "bader_charge_of_the_bound_molecule_e": -0.03, "binding_energy_eV": {"r²SCAN+rVV10": -0.87, "rev-vdW-DF2": -0.56, "optB88-vdW": -0.96, "HSE06-D3(BJ)": -0.76, "spread": "0.40 eV (46%)"}, "vibrations": "estimated", "desorption": {"log10_prefactor_per_second_at_400_C": 17.7, "log10_rate_constant_per_second": {"r²SCAN+rVV10": [9.8, 11.6, 12.7], "rev-vdW-DF2": [12.7, "at once", "at once"], "optB88-vdW": [8.9, 10.9, 12.1], "HSE06-D3(BJ)": [10.9, 12.4, "at once"], "spread": [3.8, null, null]}}}, "fastest_reaction_by_r²SCAN+rVV10_at_400_C": {"equation": "O–H* + MoCl₅ → O–MoCl₄* + HCl", "doubts": ["Some of these results are doubtful; see the notes after them."], "sort": "exchange of its Cl with the face's O–H", "lengths_at_its_top_Å": {"O–H, parting": 1.36, "H–Cl, forming": 1.47, "Mo–O, forming": 2.01}, "reaction_energy_with_the_by_product_in_the_gas_eV": {"r²SCAN+rVV10": 0.35, "rev-vdW-DF2": 0.68, "optB88-vdW": 0.36, "HSE06-D3(BJ)": 0.31, "spread": "0.37 eV (106%)"}, "desorption_barrier_of_the_by_product_eV": {"r²SCAN+rVV10": 0.16, "rev-vdW-DF2": 0.04, "optB88-vdW": 0.17, "HSE06-D3(BJ)": 0.05, "spread": "0.13 eV (81%)"}, "vibrations": "from the clean face and estimated", "log10_prefactor_per_second_at_400_C": 13.2, "notes_on_the_results": {"doubts": ["Other bonds changed too, or an inhibitor was pushed up, and the energies include that."]}}, "notes_on_the_results": {"doubts": ["Other bonds changed too, or an inhibitor was pushed up, and the energies include that.", "D3's coefficients for Mo switch near these structures, by a step of about 0.11 eV for each such atom, so HSE06-D3(BJ)'s values are less sure."]}}}, "precursor_on_a_layer_with_one_molecule_missing": {"TiN(100)": {"cell": "1.78 nm², with 223 atoms in the slab and its layer, 2×2 k-points and a cutoff of 570 eV", "whole_molecule": {"held_by": "no bond or hydrogen bond, going by distances", "shortest_distances_Å": {"its Cl to an inhibitor's F": 3.09}, "height_of_its_Mo_above_the_undisturbed_layer's_highest_heavy_atom_Å": 2.0, "bader_charge_of_the_bound_molecule_e": -0.14, "binding_energy_eV": {"r²SCAN+rVV10": -0.51, "rev-vdW-DF2": -0.35, "optB88-vdW": -0.62, "spread": "0.27 eV (53%)"}, "vibrations": "estimated", "desorption": {"log10_rate_constant_per_second": {"r²SCAN+rVV10": ["at once", "at once", "at once"], "rev-vdW-DF2": ["at once", "at once", "at once"], "optB88-vdW": [12.2, "at once", "at once"]}}}, "fastest_reaction_by_r²SCAN+rVV10_at_400_C": {"equation": "MoCl₅ → MoCl₄* + Cl*", "doubts": ["Some of these results are doubtful; see the notes after them."], "sort": "scission of its Mo–Cl bond", "lengths_at_its_top_Å": {"Mo–Cl, parting": 3.1}, "vibrations": "from the clean face and estimated", "notes_on_the_results": {"doubts": ["By r²SCAN+rVV10 at 400 °C its product mostly falls back, so its rate rests on the assumed further step, and would be higher if that is quicker."]}}, "other_reactions": [{"equation": "MoCl₅ → its products* (Mo–Cl parted)", "doubts": ["Some of these results are doubtful; see the notes after them."], "notes_on_the_results": {"doubts": ["No barrier was found.", "At 400 °C its product mostly falls back.", "That nothing hinders its way from the gas is the learned potential's finding alone."]}}]}}, "comparison": {"about": "These are calculated steps on ideal slabs, and no forecast of whether or where a film grows, even where the methods agree. A rule that we built on such steps called 22 of 50 published cases of selective deposition rightly (44%), where always saying “no selectivity” gets 25. What follows comes from the same states as the rates above. The precursor's uptake is how often an empty site gains it for at least a second. Where the bound molecule stays that long, every collision is assumed to count, less any that a calculated saddle before that state turns back. Otherwise it's the collisions times the chance of its likeliest reaction that leaves its central atom there. It has a range where a product can fall back or carry that atom off, or where the whole molecule, if it ignored its neighbours, would fill most sites but leaves within a second, as the further step that uses that state up takes a second or no time. Where r²SCAN+rVV10 has a by-product leave within that second, its calculated exit is the further step, and gives no range. By our own criterion the inhibitor stays where a lone molecule takes the layer's form within 100 s at 100 Pa, and then can't return to the gas within a second. A form that loses an H to a metal, or an acidic one to a bare metallic nitride's N or a metal's adsorbed O (whose hop to the metal is assumed), stays instead unless it's over 0.2 eV uphill in free energy, with that H adsorbed or gone as H₂ at 0.1 Pa, and always where we lack the H's energy. The layer is then taken to be complete, unless heat removes one of its molecules, or takes one over the top of a scission on a metal (other than a β hydrogen's), within a second, which may only thin it, and the precursor then has no rate. Nor has it where a form that wouldn't last crosses such a top, or loses one of two fragments other than H, sooner than it returns to the gas. Otherwise, where no form stays the surface is taken to be clean, though a few molecules may still break there, and where only another form does, whose layer wasn't calculated, the precursor has no rate. A layer is full by our own cut-off on what a further molecule gains, and a missing molecule's site is as it was before the inhibitor came. Further bonds, cross-links and reactions of a molecule's leftover ligands are left out, and only a few sorts of loss were searched. A form that has given off a by-product is assumed not to return, though on a hydroxylated oxide it might, by taking a neighbouring OH's proton.", "the_inhibitor's_fate": {"TiN(100)": {"note": "These leave out a possible way of decomposing, which wasn't searched.", "r²SCAN+rVV10": ["stays", "stays", "stays"], "rev-vdW-DF2": ["stays", "stays", "stays"], "optB88-vdW": ["stays", "stays", "stays"]}, "Al₂O₃": {"rev-vdW-DF2": ["thins or decomposes", "thins or decomposes", "thins or decomposes"], "optB88-vdW": ["thins or decomposes", "thins or decomposes", "thins or decomposes"], "HSE06-D3(BJ)": ["thins or decomposes", "thins or decomposes", "thins or decomposes"], "ωB97M-V": ["thins or decomposes", "thins or decomposes", "thins or decomposes"]}}, "log10_of_the_precursor's_uptake_on_TiN(100)_over_that_on_Al₂O₃": {"without the inhibitor": {"r²SCAN+rVV10": [0.0, 0.0, 0.0], "rev-vdW-DF2": [0.0, 0.0, 0.0], "optB88-vdW": [0.0, 0.0, 0.0], "spread": [0.0, 0.0, 0.0]}}, "at_400_C": {"without the inhibitor": "By r²SCAN+rVV10, on TiN(100) the precursor binds by 6.6 eV and stays, and is assumed to be taken up at every collision, which is an upper limit, as any barrier on its way in is left out. On Al₂O₃ the precursor is taken up by reacting (O–H* + MoCl₅ → O–MoCl₄* + HCl), at about 10^4 s⁻¹. On Al₂O₃ part of that reaction's way has no calculated top, so the rate may be too high. Its calculated uptake is within tenfold on the two by all 3 methods. It's over 1 s⁻¹ on both by all 3 methods."}}, "run_times": {"about": "Measured hours of all the calculations that this pair draws on, most of which other records share. A card is a GPU.", "programs": ["dft", "dft", "PET-MAD-S 1.6.0", "dft-python", "simple-dftd3 1.7"], "r²SCAN+rVV10": {"core_hours": 1918.03}, "rev-vdW-DF2": {"core_hours": 204.17}, "optB88-vdW": {"core_hours": 249.95}, "HSE06-D3(BJ)": {"core_hours": 60.3, "card_hours": 0.11}, "ωB97M-V": {"core_hours": 92.98, "card_hours": 0.07}, "searches, and other runs": {"core_hours": 1049.29, "card_hours": 0.33}}}